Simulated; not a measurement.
{"formula": "CsErZnTe3", "space_group": "Cmcm", "property": "the band gap in LAK, TASK, mTASK or HLE17, semilocal stand-ins for a hybrid", "method": {"name": "a meta-GGA made for gaps, starting from the crystal as relaxed in r²SCAN+rVV10", "program": "VASP 6.6.1", "settings": {"functional": "TASK"}, "run_in": "TASK", "in_general": "Each meta-GGA is self-consistent on the ground state's structure and magnetic order, without spin–orbit coupling. In our tests against measured gaps, mean errors for s–p semiconductors and wide-gap insulators were: TASK +0.1 and −0.5 eV, mTASK +0.4 and +0.5, LAK −0.2 and −2.4, HLE17 −0.3 and −1.7, and r²SCAN −0.6 and −2.5. All were low for oxides with empty d shells, and TASK averaged −0.7 in oxides and fluorides. VASP gives the levels, and our own scripts find the band edges. Any check in GPAW calls Libxc through a wrapper of our own for LAK and HLE17, and makes some of its PAW files afresh.", "caveats": ["Our PAW files hold the 4f electrons of Er in the core, as those of a trivalent ion, so its 4f moments and levels are left out unless a method treats that shell by name."]}, "structure": {"cell": {"a": 4.353, "b": 16.746, "c": 11.537}, "sites": [["Cs", "4c", 0, 0.2552, 0.25], ["Er", "4a", 0, 0, 0], ["Zn", "4c", 0, 0.5402, 0.25], ["Te", "4c", 0, 0.942, 0.25], ["Te", "8f", 0, 0.3779, 0.5555]], "relaxed_in": "r²SCAN+rVV10", "starting_structure": "a measured one from the Crystallography Open Database"}, "values": {"band_gap_in_TASK_in_eV": 2.51, "excess_of_the_least_direct_gap_over_the_band_gap_in_TASK_in_eV": 0}, "notes_on_the_results": {"notes": ["Band gap in TASK, by VASP, on the structure that r²SCAN+rVV10 gave: 2.51 eV, direct, at Γ.", "Band gap in r²SCAN+rVV10 itself, by our DFT code in the ground state: 1.71 eV, direct, at Γ."]}, "run_times": {"this_calculation": ["VASP, TASK ground state and band-edge search (12 atoms, 24 k-points): 4.8 min on 16 vCPUs (AMD EPYC)."]}}